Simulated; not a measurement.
{"defect": "Cl in place of O", "place": "1.9 Å from the electrode's outer plane at interface 1", "stack": "monoclinic HfO₂(010) between W(110) electrodes", "series": ["Cl in place of O, in a stack of monoclinic HfO₂(010) between W(110) electrodes, by its depth", "Impurities in place of O at interface 1, in a stack of monoclinic HfO₂(010) between W(110) electrodes, by the element", "Cl in place of O at the interface, for monoclinic HfO₂ between electrodes, by the electrode"], "model": "The clean cell has 243 atoms and an area of 107 Å², with sides of 10.6 and 10.2 Å. It repeats the electrode and the oxide with no vacuum, so it's a shorted capacitor with two interfaces, whose outer planes of metal are 21.1 Å apart. The electrode is 5 atomic planes of bcc W(110). It's strained by +1.9% and −1.6% in the plane, to fit the oxide, which has r²SCAN's lattice. The oxide has its exact formula, with no further oxygen for the electrode. From interface 1 to 2, its planes of 8 cations have 8, 16, 16, 16, 16, 16, 16 and 8 O atoms before, between and after them. The learned potential PET-MAD annealed its faces from 2200 K, with springs that kept the electrode whole and the layers from mixing. r²SCAN took the lowest of 3 such stacks, tried 14 local disturbances on it (none of the last round lowered it by over 0.06 eV), and relaxed its atoms and period. It is one model, and a real interface has many structures.", "method": "Plane-wave PAW DFT, with waves that fade out about a cutoff of 510 eV and end at 561, a shifted 2×2×1 k-mesh and 0.2 eV of Gaussian smearing, extrapolated to none. The meta-GGA r²SCAN relaxed all the atoms. The screened hybrid HSE06, the meta-GGA LAK and the GGA PBEsol are single points on its structures. Each functional's last run had a search for lower electronic states, and a free spin unless a note says otherwise. A hybrid gives the oxide the widest gap of these, and is the least suited to the metal. The learned potential PET-MAD relaxed 11 starts at this site. r²SCAN relaxed 1 of the resulting forms. Before r²SCAN's lowest form was chosen, another learned potential relaxed 64 distortions of the best so far, and r²SCAN relaxed 3 of the new forms that it gave. The lattice is the clean stack's. Every formation energy includes r²SCAN's step to a 4×4×1 mesh, which is −0.03 eV. The oxide's band edges are its bulk's in the same functional, lined up by the potential at its inner atoms. The cell is neutral, so any charge on the defect comes from the electrodes, whose Fermi level sets it. Every value is for this cell's 9.4 × 10¹³ defects per cm², with no correction to a lone defect. Inside the oxide that density favours smaller charges, lowers a positive defect's levels and raises a negative one's. No value has vibrations or temperature.", "known_errors": "Against 10 measured barriers for electrons, in stacks with stoichiometric interfaces, HSE06 was 1.34 eV off on average (42% of their size), mostly too low. That failed our check, as it did no better between like cases than predicting no change. Against 8 measured barriers for electrons, in stacks with oxidised interfaces, HSE06 was 0.80 eV off on average (25% of their size), mostly too low. That failed our check, as it did no better between like cases than predicting no change. A defect's shift of the barrier had the measured sign in 9 of 9 cases in HSE06, as a median over sites, though 7 of those medians were under 0.1 eV. No formation energy or size of a shift was checked. Where this model's barriers differ from a real gate's, a defect inside the oxide can take another charge there, and its energy differs by about its charge times that. In r²SCAN, doubling the cell's area (at one k-point) lowered the formation energies of charged defects inside the oxide by 0.07 to 0.21 eV in HfO₂ (four cases, averaging 3.5% of their mean size) and by 0.4 to 0.5 eV in SiO₂ (three, 23%). It moved two in amorphous Al₂O₃ by −0.1 and +0.7 eV, the second of which had rebuilt the small cell's glass, and two at an interface by up to 0.06 eV. A harder search, from other random starts, agreed within 0.02 eV in 22 of 23 sampled cases, and lowered one O vacancy in a glass by 1.4 eV (23%). Both used only PET-MAD. Further starts from another learned potential lowered 5 of 50 cases by over 0.1 eV, by a median of 0.4 eV (19%) and up to 4.8, and the method says whether this case had those. No search annealed, so a lower form can still be missed, above all in a glass.", "notes": ["In r²SCAN O79 has left its site, 1.4 Å from the electrode's outer plane at interface 1, for a place 2.0 Å away and 1.4 Å from the electrode's outer plane at interface 1. So the values are of the defect together with that rearrangement."], "conventions": "A formation energy exchanges atoms with Cl₂ molecules and O₂ molecules. Edges and peaks count from the Fermi level, and the near atoms' places from the defect, with z rising through the oxide from interface 1 to 2. The barrier runs from the Fermi level to the oxide's conduction edge. The bands' shift fades towards a far electrode because the two are shorted. The barrier's shift follows that of the bands back to the nearer interface, and a positive one raises the electrode's effective work function. A peak is one in the density of Kohn–Sham states on the oxide's atoms near the defect, between −5 and +2.8 eV, and isn't a charge transition level. An orbital of both spins that lay wholly on those atoms would count as two states.", "the_site_in_the_clean_stack_in_r²SCAN": [{"atom": "O77", "bonds_angstrom": ["Hf 2.01", "W 2.04", "W 2.21"], "bader_charge": -1.27}], "formation_energy_eV": {"HSE06": 2.34, "LAK": 2.73, "r²SCAN": 2.49, "PBEsol": 2.25}, "electron_barrier_of_the_clean_interface_eV": {"HSE06": 1.43, "LAK": 1.17, "r²SCAN": 1.04, "PBEsol": 0.79}, "shift_of_that_barrier_eV": {"HSE06": 0.01, "LAK": 0.05, "r²SCAN": 0.03, "PBEsol": 0.04}, "agreement_of_the_functionals": {"formation_energy": "the same sign in all, with a spread of 0.48 eV, or 20% of its mean size", "shift_of_the_barrier": "within 0.02 eV of zero in some, with a spread of 0.04 eV"}, "relaxed_structure": {"r²SCAN": {"bonds_angstrom": {"Cl244": {"W62": 2.49, "W61": 2.56, "Hf91": 2.57, "Hf86": 2.66, "W65": 2.83}}, "new_bonds_between_host_atoms_angstrom": {"W63–O79": 2.16, "O79–Hf89": 2.16}, "broken_bonds_angstrom": {"W73–O79": 3.81, "O79–Hf87": 3.52}, "largest_move_of_a_host_atom_angstrom": {"within 5 Å": 1.98, "beyond": 0.11}, "near_atoms_angstrom": {"Cl244": [0.0, 0.0, 0.0], "W62": [0.89, 1.22, -1.98], "W61": [0.59, -1.49, -2.0], "Hf91": [1.61, -1.7, 1.07], "Hf86": [-2.28, 1.17, 0.71], "O107": [0.68, -0.59, 2.67], "W65": [-1.78, 0.55, -2.13], "O94": [-2.18, -0.45, 1.99], "O99": [-0.84, 2.09, 1.97], "O80": [-2.13, -2.21, 0.05], "O79": [1.84, 2.44, -0.51], "W64": [-2.08, -2.16, -1.94], "Hf89": [0.68, 3.34, 1.08], "O97": [0.15, -2.93, 2.03], "O103": [1.75, 2.16, 2.36], "O95": [3.2, -0.55, 1.77], "Hf110": [-1.09, -1.6, 3.31]}}}, "other_minima_without_the_electronic_search": {"r²SCAN": [{"eV_higher": 0.04, "bonded_to": "three W and two Hf"}, {"eV_higher": 0.63, "bonded_to": "two W and one Hf"}, {"eV_higher": 0.7, "bonded_to": "two W and one Hf"}]}, "electrons": {"HSE06": {"oxide_edges_nearest_the_defect_in_the_clean_stack_eV": {"valence": -4.25, "conduction": 1.43}, "those_edges_as_the_layer_of_defects_shifts_them_eV": {"valence": -4.28, "conduction": 1.41}, "peaks_that_it_adds_in_that_gap": "none found", "bader_electrons_gained_by_the_electrode": 0.3, "bader_charges": {"Cl244": -0.79, "W62": 0.37, "W61": -0.11, "Hf91": 2.51, "Hf86": 2.27, "W65": -0.23}, "their_changes_from_the_clean_stack": {"W62": -0.07, "W61": -0.36, "Hf91": -0.16, "Hf86": -0.02, "W65": 0.11}, "spin_on_the_near_atoms_muB": 0.0, "shift_of_the_oxide's_bands_eV_by_distance_from_that_interface": {"5 Å": -0.02, "8 Å": 0.01, "11 Å": 0.01, "14 Å": 0.01, "17 Å": 0.01}}, "LAK": {"oxide_edges_nearest_the_defect_in_the_clean_stack_eV": {"valence": -3.63, "conduction": 1.17}, "those_edges_as_the_layer_of_defects_shifts_them_eV": {"valence": -3.62, "conduction": 1.18}, "peaks_that_it_adds_in_that_gap": [{"eV": 0.9, "state": "empty", "states_on_the_near_atoms": 0.4, "mostly_on": ["Hf91", "Cl244"]}], "bader_electrons_gained_by_the_electrode": 0.31, "bader_charges": {"Cl244": -0.81, "W62": 0.36, "W61": -0.13, "Hf91": 2.52, "Hf86": 2.28, "W65": -0.23}, "their_changes_from_the_clean_stack": {"W62": -0.04, "W61": -0.37, "Hf91": -0.15, "Hf86": -0.01, "W65": 0.1}, "spin_on_the_near_atoms_muB": 0.42, "shift_of_the_oxide's_bands_eV_by_distance_from_that_interface": {"5 Å": 0.01, "8 Å": 0.03, "11 Å": 0.03, "14 Å": 0.02, "17 Å": 0.01}}, "r²SCAN": {"oxide_edges_nearest_the_defect_in_the_clean_stack_eV": {"valence": -3.54, "conduction": 1.04}, "those_edges_as_the_layer_of_defects_shifts_them_eV": {"valence": -3.54, "conduction": 1.04}, "peaks_that_it_adds_in_that_gap": [{"eV": 0.83, "state": "empty", "states_on_the_near_atoms": 0.4, "mostly_on": ["Hf91", "Cl244"]}], "bader_electrons_gained_by_the_electrode": 0.28, "bader_charges": {"Cl244": -0.79, "W62": 0.36, "W61": -0.11, "Hf91": 2.46, "Hf86": 2.21, "W65": -0.22}, "their_changes_from_the_clean_stack": {"W62": -0.05, "W61": -0.35, "Hf91": -0.16, "Hf86": -0.02, "W65": 0.11}, "spin_on_the_near_atoms_muB": 0.0, "shift_of_the_oxide's_bands_eV_by_distance_from_that_interface": {"5 Å": 0.0, "8 Å": 0.02, "11 Å": 0.02, "14 Å": 0.01, "17 Å": 0.01}}, "PBEsol": {"oxide_edges_nearest_the_defect_in_the_clean_stack_eV": {"valence": -3.19, "conduction": 0.79}, "those_edges_as_the_layer_of_defects_shifts_them_eV": {"valence": -3.17, "conduction": 0.8}, "peaks_that_it_adds_in_that_gap": "none found", "bader_electrons_gained_by_the_electrode": 0.26, "bader_charges": {"Cl244": -0.75, "W62": 0.36, "W61": -0.08, "Hf91": 2.33, "Hf86": 2.09, "W65": -0.2}, "their_changes_from_the_clean_stack": {"W62": -0.06, "W61": -0.33, "Hf91": -0.17, "Hf86": -0.02, "W65": 0.11}, "spin_on_the_near_atoms_muB": 0.0, "shift_of_the_oxide's_bands_eV_by_distance_from_that_interface": {"5 Å": 0.01, "8 Å": 0.03, "11 Å": 0.03, "14 Å": 0.02, "17 Å": 0.01}}}, "run_times": ["search of the defect's forms with the learned potential PET-MAD (243 atoms): 245 s on 16 vCPUs (AMD EPYC).", "relaxation with r²SCAN, 5 runs (243 atoms): 144 to 712 s each on 16 vCPUs (AMD EPYC, Intel Xeon, Intel Xeon 6975P-C).", "single point with r²SCAN, 4 runs (243 atoms): 310 to 1,817 s each on 32 vCPUs (AMD EPYC, Intel Xeon).", "relaxations with a learned potential, and not DFT (243 atoms): 6 s on one shared H100.", "single point with HSE06 (243 atoms): 525 s on one H200.", "run in the DFT code that needed a larger machine (243 atoms): 2,833 s on 60 vCPUs (Intel Xeon).", "single point with HSE06 (243 atoms): 423 s on one H100.", "single point with LAK, 2 runs (243 atoms): 4,608 to 4,991 s each on 32 vCPUs (AMD EPYC).", "single point with PBEsol, 2 runs (243 atoms): 478 to 1,443 s each on 32 vCPUs (AMD EPYC, AMD EPYC 9755)."]}